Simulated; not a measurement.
{"material": "amorphous SiO₂/largely crystalline HfO₂ with an oxide layer of 50% La and 50% Lu, at 3.6×10¹⁴ cations/cm²", "family": "thinner and thicker dipole layers between amorphous silica and largely crystalline hafnia", "design": {"dopant": "Lu", "codopant": "La", "share": 50, "cations": 4}, "added_cations_1e14_per_cm2": {"La": 1.81, "Lu": 1.81}, "method": "Learned potentials made this structure. NEP89 quenched the two films, and PET-MAD relaxed them, and then, with every mass set to 25 u, melted the middle of the stack at 5000 K, held it at 3200 K for 4.5 ps, cooled it to 1400 K in 9 ps and then to 100 K, and relaxed it. r²SCAN at 500 eV (PAW, Γ point, dipole correction) then relaxed it for up to 12 steps, towards 0.12 eV/Å. Atoms tagged 0 stayed where the potentials put them, and those tagged 2 moved as one body. The undoped stacks' and crystalline oxides' values were calculated beforehand in the DFT code, with the same PAW files. A threshold shift is the vacuum step of a blank, which is the same stack with a layer of HfO₂, less this stack's. The blank's layer has as many cations as this one. What HSE06 adds to the blank is taken from a blank with eight. No cell was tested for whether bonds still join the silica to the hafnia.", "check_against_measurements": "At this dose the method failed its check. With La, Al and Y, mean shifts from the blank were 0.165 V off, where predicting no shift gives 0.166, though the three came out in the measured order. From the stack with no layer, which wasn't the check's zero, they were 0.05 V off. The measured values were interpolated or scaled from other doses, and the other elements and quantities are unchecked at this one. Measured with La alone, in other stacks: −55 mV for each 10¹⁴/cm² (Suarez-Segovia et al., IEEE Electron Device Letters), and −0.35 V from a cap of unknown dose (Sato et al., VLSI Symposium 2008). No measured shift was compared for Lu.", "limits": "There is no silicon channel, gate metal or fixed charge, and the layer was put at the interface by hand. The potentials have no explicit long-range electrostatics. PET-MAD's energies favour large dipoles more than r²SCAN's do, so it probably exaggerates differences between layers. The slab's free faces can set its gap. The melt's height is fixed by an assumed volume for each oxide, which the added thickness mostly repeats.", "note": "This is one small glass. Its step scatters from glass to glass by 0.6 to 1.2 V, depending on the layer, so only the mean of many is a prediction. A state's shares are as the DFT code divides it among the atoms, and another division would give other shares.", "zero_of_the_shifts": "The blank only adds HfO₂ to HfO₂, which should shift nothing, yet its vacuum step lies 0.21 ± 0.05 V from that of the stack with no layer, for an unknown cause. So the zero of these shifts is unsure by about that much, and those from the blank were mostly more negative than the measured ones.", "threshold_shift_of_all_cells_V": {"mean": -0.319, "standard_error": 0.07, "cells": 128, "mean_from_the_stack_with_no_layer": -0.106}, "r2SCAN": {"vacuum_step_hafnia_less_silica_eV": -1.714, "slab_gap_eV": 4.126, "highest_filled_state_shares": {"O": 0.92, "Si": 0.03, "Hf": 0.01, "La": 0.0, "Lu": 0.04}, "lowest_empty_state_shares": {"O": 0.3, "Si": 0.0, "Hf": 0.28, "La": 0.41, "Lu": 0.0}, "threshold_shift_V": 0.632, "largest_force_left_eV_per_angstrom": 0.107, "dopants": {"La": {"effective_coordination_number": 4.59, "oxygen_bond_angstrom": 2.363, "share_of_its_oxygens_on_Si": 0.22, "share_of_its_oxygens_on_Hf": 0.78}, "Lu": {"effective_coordination_number": 4.42, "oxygen_bond_angstrom": 2.161, "share_of_its_oxygens_on_Si": 0.56, "share_of_its_oxygens_on_Hf": 0.56}}, "Si_O_Si_bridges": 42, "oxygens_on_one_Si": 12, "O_O_bonds": 0}, "structure_from_the_learned_potentials": {"cell_angstrom": [10.5, 10.5, 28.0], "elements": "O O Si Si Si Si O Si O O O Si O O O O O O O O Si Si Si Si O O O O O O O Si O O O O O O Si O Si O O O Si Si Si Si O O Si Si Si O O O Si O O O O O O Si Si Si O O O O O O Hf O O O Hf O Hf O O Hf Hf O Hf O O O O Hf O Hf Hf O O O O O O O O O O O O O O O O Hf O O Hf Hf O Hf O O O O Hf Hf Hf O Hf Hf Hf Hf O O O O O O Hf O O O O Hf Hf O O Hf La O O O O O Lu O La Lu", "tags": "0100001111100111010100100100001000100110110110111110111110110001001100001121112222212221222111221122212121111112122221121212122112112221121121211111111111", "positions_angstrom": [[1.488, 1.186, 6.939], [4.41, 1.472, 10.091], [5.208, 3.607, 6.283], [2.001, 6.512, 8.504], [0.108, 1.765, 7.634], [2.524, 10.424, 6.713], [1.116, 6.945, 14.835], [1.255, 4.567, 12.287], [6.118, 2.057, 12.051], [4.309, 9.349, 10.057], [9.037, 2.971, 11.507], [10.142, 4.735, 7.934], [2.964, 9.984, 8.232], [9.031, 10.013, 10.821], [4.601, 7.27, 11.656], [1.559, 3.326, 13.3], [0.076, 7.246, 5.14], [5.966, 0.906, 14.373], [6.92, 10.474, 6.152], [6.014, 8.737, 14.756], [5.449, 0.636, 6.486], [6.545, 5.991, 6.425], [2.683, 2.729, 14.328], [3.738, 6.014, 6.148], [5.057, 3.62, 7.9], [6.363, 3.533, 9.933], [7.717, 6.801, 5.669], [5.443, 2.107, 5.806], [2.614, 6.814, 5.316], [1.752, 9.341, 5.782], [2.465, 6.972, 9.976], [5.653, 4.68, 8.963], [9.348, 0.839, 7.124], [1.266, 7.563, 7.508], [6.737, 8.72, 10.56], [9.539, 5.99, 7.113], [3.376, 6.123, 7.733], [5.162, 9.668, 12.49], [1.991, 7.48, 16.032], [9.103, 8.836, 6.255], [5.24, 8.73, 11.186], [0.031, 1.939, 9.276], [10.342, 3.314, 7.153], [0.886, 3.886, 10.869], [5.958, 2.021, 10.448], [9.23, 7.217, 6.069], [5.671, 2.356, 13.567], [6.239, 9.929, 13.669], [4.565, 5.32, 10.0], [9.294, 4.301, 9.249], [10.016, 3.201, 10.269], [4.172, 0.146, 9.111], [3.56, 6.204, 10.916], [9.889, 8.452, 12.69], [9.957, 0.546, 13.278], [7.696, 9.822, 13.06], [9.211, 9.91, 12.453], [7.96, 9.428, 8.349], [7.373, 2.946, 17.005], [7.017, 0.878, 9.975], [6.523, 4.466, 5.857], [3.907, 4.44, 5.72], [3.986, 0.092, 5.966], [7.699, 9.902, 9.907], [1.427, 7.761, 5.891], [8.323, 10.082, 6.922], [4.129, 3.945, 17.778], [2.687, 5.418, 12.048], [5.176, 6.732, 5.958], [1.083, 5.178, 8.544], [6.45, 5.825, 8.076], [5.37, 0.556, 8.105], [7.57, 1.616, 18.682], [2.111, 1.337, 14.875], [7.558, 4.246, 21.038], [2.881, 8.796, 15.698], [9.782, 7.167, 14.101], [9.335, 5.544, 19.28], [7.559, 8.027, 22.417], [0.563, 6.78, 20.835], [4.058, 4.252, 21.047], [5.809, 5.363, 21.321], [4.057, 8.03, 22.423], [9.463, 8.024, 18.81], [5.809, 0.119, 21.33], [0.558, 4.251, 21.047], [9.308, 1.481, 22.81], [9.371, 3.252, 15.054], [2.307, 1.486, 22.817], [4.058, 2.782, 22.441], [5.809, 1.483, 22.807], [0.454, 6.651, 18.74], [7.762, 6.811, 18.745], [0.328, 5.326, 17.203], [2.309, 9.178, 22.854], [2.308, 3.931, 22.86], [4.092, 2.602, 13.569], [9.277, 8.402, 15.631], [9.305, 3.926, 22.859], [0.561, 9.505, 21.037], [4.051, 1.533, 20.854], [7.225, 8.395, 17.737], [2.307, 6.736, 22.8], [3.83, 0.872, 17.237], [7.557, 1.528, 20.852], [0.597, 2.782, 16.93], [5.986, 3.001, 19.104], [7.864, 5.478, 17.191], [2.831, 3.837, 15.482], [6.098, 4.367, 17.576], [9.293, 2.826, 18.705], [4.046, 6.781, 20.837], [9.15, 9.391, 17.334], [0.56, 8.028, 22.422], [5.81, 9.174, 22.849], [2.308, 0.124, 21.335], [7.558, 9.501, 21.031], [1.152, 8.092, 17.378], [7.817, 0.364, 17.034], [4.057, 9.505, 21.037], [2.387, 9.949, 17.324], [0.558, 2.781, 22.442], [4.152, 2.072, 18.847], [9.31, 6.731, 22.789], [0.483, 1.615, 18.699], [9.308, 5.362, 21.321], [2.308, 5.368, 21.326], [4.061, 6.638, 18.383], [5.802, 0.48, 19.109], [5.812, 3.928, 22.86], [5.334, 6.131, 16.678], [2.073, 0.2, 19.181], [5.807, 6.734, 22.788], [0.56, 1.533, 20.854], [7.558, 2.779, 22.438], [3.876, 8.548, 18.161], [9.304, 0.309, 19.181], [9.307, 9.172, 22.847], [8.032, 6.077, 13.966], [9.27, 3.916, 16.961], [9.31, 0.118, 21.33], [2.318, 5.73, 19.13], [7.557, 6.775, 20.833], [2.116, 4.204, 17.255], [5.883, 6.357, 14.526], [0.404, 0.187, 17.0], [10.457, 5.359, 12.91], [2.828, 6.263, 16.723], [2.196, 2.82, 18.869], [5.888, 5.808, 19.145], [8.576, 4.023, 13.262], [6.464, 3.692, 14.052], [5.666, 9.83, 16.864], [0.076, 1.406, 15.046]]}, "structure_after_r2SCAN": {"cell_angstrom": [10.5, 10.5, 28.0], "elements": "O O Si Si Si Si O Si O O O Si O O O O O O O O Si Si Si Si O O O O O O O Si O O O O O O Si O Si O O O Si Si Si Si O O Si Si Si O O O Si O O O O O O Si Si Si O O O O O O Hf O O O Hf O Hf O O Hf Hf O Hf O O O O Hf O Hf Hf O O O O O O O O O O O O O O O O Hf O O Hf Hf O Hf O O O O Hf Hf Hf O Hf Hf Hf Hf O O O O O O Hf O O O O Hf Hf O O Hf La O O O O O Lu O La Lu", "tags": "0100001111100111010100100100001000100110110110111110111110110001001100001121112222212221222111221122212121111112122221121212122112112221121121211111111111", "positions_angstrom": [[1.488, 1.186, 6.939], [4.459, 1.46, 10.112], [5.208, 3.607, 6.283], [2.001, 6.512, 8.504], [0.108, 1.765, 7.634], [2.524, 10.424, 6.713], [1.485, 6.543, 14.852], [1.52, 4.361, 12.187], [6.234, 2.037, 12.055], [4.33, 9.379, 10.09], [9.197, 2.863, 11.52], [10.142, 4.735, 7.934], [2.964, 9.984, 8.232], [9.126, 9.841, 10.787], [4.635, 7.286, 11.615], [2.015, 3.039, 12.966], [0.076, 7.246, 5.14], [6.376, 0.685, 14.344], [6.92, 10.474, 6.152], [6.248, 8.467, 14.721], [5.449, 0.636, 6.486], [6.545, 5.991, 6.425], [2.864, 2.432, 14.2], [3.738, 6.014, 6.148], [5.057, 3.62, 7.9], [6.374, 3.514, 9.921], [7.717, 6.801, 5.669], [5.443, 2.107, 5.806], [2.614, 6.814, 5.316], [1.752, 9.341, 5.782], [2.476, 6.972, 9.975], [5.653, 4.68, 8.963], [9.348, 0.839, 7.124], [1.266, 7.563, 7.508], [6.766, 8.682, 10.526], [9.539, 5.99, 7.113], [3.376, 6.123, 7.733], [5.328, 9.613, 12.527], [2.387, 6.938, 16.079], [9.103, 8.836, 6.255], [5.286, 8.728, 11.181], [0.055, 1.894, 9.263], [10.342, 3.314, 7.153], [1.008, 3.832, 10.76], [6.015, 1.994, 10.455], [9.23, 7.217, 6.069], [5.981, 2.147, 13.635], [6.48, 9.687, 13.659], [4.595, 5.336, 9.982], [9.335, 4.275, 9.272], [10.101, 3.164, 10.246], [4.172, 0.146, 9.111], [3.609, 6.231, 10.888], [10.165, 8.185, 12.608], [10.116, 0.27, 13.239], [7.911, 9.42, 13.027], [9.404, 9.62, 12.392], [7.96, 9.428, 8.349], [7.748, 2.391, 17.077], [7.085, 0.838, 10.004], [6.523, 4.466, 5.857], [3.907, 4.44, 5.72], [3.986, 0.092, 5.966], [7.753, 9.855, 9.914], [1.427, 7.761, 5.891], [8.323, 10.082, 6.922], [4.482, 3.201, 17.559], [2.818, 5.367, 12.003], [5.176, 6.732, 5.958], [1.083, 5.178, 8.544], [6.45, 5.825, 8.076], [5.37, 0.556, 8.105], [7.923, 1.079, 18.743], [2.278, 1.006, 14.62], [7.919, 3.677, 21.084], [3.322, 8.242, 15.808], [10.193, 6.885, 14.042], [9.68, 4.981, 19.32], [7.919, 7.458, 22.463], [0.924, 6.212, 20.882], [4.419, 3.683, 21.094], [6.17, 4.794, 21.368], [4.417, 7.461, 22.469], [9.816, 7.439, 18.82], [6.169, -0.45, 21.376], [0.919, 3.682, 21.094], [9.669, 0.912, 22.856], [9.748, 2.774, 15.125], [2.668, 0.917, 22.864], [4.419, 2.213, 22.487], [6.169, 0.914, 22.854], [0.815, 6.084, 18.789], [8.11, 6.231, 18.766], [0.672, 4.78, 17.268], [2.669, 8.61, 22.9], [2.669, 3.362, 22.907], [4.43, 2.404, 13.85], [9.746, 8.114, 15.593], [9.665, 3.358, 22.905], [0.922, 8.936, 21.084], [4.411, 0.964, 20.901], [7.631, 7.793, 17.673], [2.668, 6.167, 22.847], [4.158, 0.274, 17.246], [7.918, 0.96, 20.898], [0.92, 2.209, 17.015], [6.297, 2.452, 19.137], [8.205, 4.918, 17.219], [2.73, 3.502, 15.389], [6.411, 3.78, 17.585], [9.65, 2.265, 18.795], [4.407, 6.212, 20.883], [9.512, 8.866, 17.4], [0.921, 7.46, 22.468], [6.171, 8.605, 22.895], [2.669, -0.445, 21.381], [7.919, 8.932, 21.077], [1.535, 7.517, 17.44], [8.178, -0.166, 17.103], [4.417, 8.937, 21.084], [2.748, 9.34, 17.449], [0.919, 2.212, 22.488], [4.48, 1.472, 18.857], [9.67, 6.162, 22.836], [0.846, 1.066, 18.756], [9.669, 4.793, 21.368], [2.669, 4.8, 21.372], [4.418, 6.099, 18.461], [6.158, -0.082, 19.151], [6.172, 3.359, 22.906], [5.687, 5.626, 16.779], [2.49, -0.336, 19.264], [6.167, 6.165, 22.834], [0.921, 0.964, 20.901], [7.919, 2.21, 22.484], [4.264, 7.999, 18.284], [9.666, -0.262, 19.233], [9.668, 8.603, 22.894], [8.455, 5.794, 14.083], [9.624, 3.374, 17.042], [9.67, -0.451, 21.377], [2.688, 5.143, 19.174], [7.917, 6.206, 20.88], [2.446, 3.645, 17.272], [6.322, 6.022, 14.648], [0.814, -0.366, 17.099], [10.757, 5.048, 12.975], [3.191, 5.711, 16.785], [2.565, 2.269, 18.926], [6.229, 5.206, 19.192], [8.956, 3.712, 13.396], [6.834, 3.438, 14.177], [6.025, 9.279, 16.934], [0.319, 0.848, 15.102]]}, "run_times": ["melt and quench of 2 cells with the learned potential PET-MAD, 64 runs (154 atoms): 2,233 to 4,545 s each on 4 vCPUs (AMD EPYC, Intel Xeon).", "r²SCAN relaxation, 128 runs (154 atoms): 103 to 852 s each on 16 vCPUs (AMD EPYC, Intel Xeon).", "HSE06 single point, 4 runs (154 atoms): 422 to 694 s each on 16 vCPUs (AMD EPYC)."]}